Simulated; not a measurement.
{"step": "Ni(iPr-dad)2* → Ni(CH3CH(CH3)NCHCHNC(CH3)CH3)(iPr-dad)* + H*", "covered_by": "iPr-dad*, 1 in the cell, or 0.6 a nm²", "abbreviations": {"iPr-dad": "1,4-diisopropyl-1,4-diazabutadiene, C8H16N2"}, "face": "NiSi(111)", "about": "Part of a network of reactions for the thermal atomic layer deposition of NiSi on itself. The slab was cut from the crystal at rev-vdW-DF2's lattice (a = 5.156, b = 3.364, c = 5.600 Å), and is 8.2 Å thick, with its lowest 57% of atoms held and Ni and Si outermost. In rev-vdW-DF2 it had the lowest surface energy, by only 1 to 3%, of 39 endings of 9 low-index faces that aren't polar, each in its smallest cell, at chemical potentials midway between those of the film's equilibria with its two neighbouring solids. In rev-vdW-DF2's tests of this slab with Cl, CO and an adatom, a finer k-mesh than the energies' moved an energy of adsorption by up to 0.01 eV (0.8%), a wider cell (where the site was the same) by 0.009 eV (0.7%), and more held layers by 0.03 eV (2.3%), where the percentages are of those energies' mean size.", "method": "Plane-wave PAW DFT in our DFT code. rev-vdW-DF2 made the structures and vibrations, from starts that learned potentials proposed, and r²SCAN+rVV10, optB88-vdW and RPBE are single points on those structures. optB88-vdW is close kin to rev-vdW-DF2, so their agreement shows little. RPBE has no dispersion, so it binds large fragments too weakly, to the slab and to each other. A star marks what is adsorbed. Energies are electronic, with no zero-point energy unless they say so. PET-MAD ran with D3 dispersion. The slab is Ni56Si64, with its lowest 68 atoms held, in a cell of 1.54 nm² by 30 Å, with a dipole correction. Its k-mesh is 2×2 shifted for structures and 3×3 shifted for energies, which are extrapolated from a Gaussian smearing of 0.2 eV. Each energy had a search for lower electronic states. rev-vdW-DF2's also tested for a magnet, and the other methods have spin only where it found one. In a bond or a structure the slab's atoms are marked (s) and the layer's (l), and z is from the slab's highest atom under the layer alone. Atoms count as bonded within 1.22 times the sum of their covalent radii plus 0.1 Å, and hollows of different stacking aren't told apart. Wavenumbers are with the slab held still, so by the reduced mass the stretch of a bond to one of its atoms is too low, by up to about half where that atom is much the lighter. The layer is held still too, so the stretch of a heavy atom's bond to one of its light atoms can be several times too low. The layer's copies are spectators, and whatever the equation names is added to them. Every structure has that same count, which stay whole on the slab but are arranged anew, and its energy is taken against the layer alone, as its own search arranged it, which needn't be the lowest way. What is added can squeeze the spectators into the rest of a small cell, which can cost more than on a wide face at this coverage. Only a metal atom that is added, bare or in a complex, may bond to spectators, and not if one of its ligands is their like. Any other bond to one counts as another species, and so as another step. Whether such a layer would form, or last at a process's temperature, isn't tested here. Each reactant and product is at its lowest found, in a cell of its own with the whole layer. But Ni(iPr-dad)2* was sought by landing the free molecule, so a lower form may lie behind a barrier. A path may pass through such a form, and the values still count from the given one.", "the_layer_alone_in_rev-vdW-DF2": {"copies_by_their_bonds": {"C to 1 Si; N to 1 Si (×2)": 1}}, "search": "The learned potential PET-MAD began 18 scans and 40 guesses with the bonds half made, tried tops in 64 further arrangements of the spectators, and refined the lowest. DFT tried 2 of its lowest paths, and a lower one may exist. Moves between sites, of the spectators too, are taken to be faster than the step.", "known_errors": ["Against 15 barriers of small molecules on Ru, Rh, Ir and NiAl, derived from measurements (three are those of functionals that match molecular beams, one of them RPBE), the mean absolute error was 0.41 eV (46% of the mean size) in rev-vdW-DF2, 0.50 (55%) in r²SCAN+rVV10, 0.35 (39%) in optB88-vdW and 0.16 (18%) in RPBE. On average rev-vdW-DF2 put the 7 from the gas 0.56 eV (77%) too low, the 5 splittings on the surface 0.29 eV (31%) too low and the 3 recombinations 0.28 eV (22%) too high. In rev-vdW-DF2, 29 differences between them of over 0.2 eV (0.87 on average) were 58% off, and 86% had the right sign. So rev-vdW-DF2 missed our pass mark (0.2 eV and 25%, with differences under 50% off and 85% right in sign). RPBE met it. Trends between faces are barely tested. No measured case had a halogen, a precursor or a large ligand, or was on Mo or a silicide.", "In all 26 whole reactions that were checked against tabulated enthalpies (of metal halides, carbonyls and RuO₄), all four methods put the way from the gaseous precursor to the film too far uphill, by a mean 1.6 to 1.9 eV a molecule (47% to 57% of the mean size). Their spread doesn't show this error, and how it's shared among the steps is unknown.", "That check is of clean faces. Among spectators only two values were checked, water's binding among O on Ru and CO's barrier to burning among O on Rh (with 0.44 of a layer, against the measured 0.5), and the mean absolute error was 0.18 eV (20% of the mean size) in rev-vdW-DF2, 0.33 (37%) in r²SCAN+rVV10, 0.18 (21%) in optB88-vdW and 0.27 (30%) in RPBE. These are too few for a pass.", "A lower arrangement may exist. A fragment that is no step's reactant has seldom had such a start.", "Of 161 random states and tops on covered faces, a search twice as long from another seed found one lower by over 0.1 eV for 29 (18%), by 1.12 eV at most, and only a higher one for 25. It found one for 1 of the 2 that had none.", "In 14 random cases with no spin in the narrower cells, VASP's r²SCAN+rVV10 gave the saddles' heights over their two ends within 0.008 eV of this program's on average (1.0% of their mean size), and 0.04 eV at worst."], "outcome": "The top is a saddle that was converged on DFT's forces, with a negative curvature along its mode. DFT relaxations from its two sides gave the structures before and after it. Those could stop at 0.05 eV/Å, so either may be a shelf and no true minimum.", "top_above_the_reactants_eV": {"covered": {"rev-vdW-DF2": 0.93, "r²SCAN+rVV10": 1.08, "optB88-vdW": 0.86, "RPBE": 0.02, "range": "1.06 eV, 147% of their mean size (0.22 eV without RPBE)"}}, "top_above_the_free_molecule_eV": {"covered": {"rev-vdW-DF2": -0.18, "r²SCAN+rVV10": -0.52, "optB88-vdW": -0.56, "RPBE": 2.09, "range": "2.65 eV, 316% of their mean size (0.38 eV without RPBE)", "signs": "differ, but only by RPBE's"}, "clean": {"rev-vdW-DF2": -1.4, "r²SCAN+rVV10": -1.73, "optB88-vdW": -1.52, "RPBE": 1.25}}, "rise_of_the_top_from_the_clean_face_eV": {"rev-vdW-DF2": 1.22, "r²SCAN+rVV10": 1.21, "optB88-vdW": 0.96, "RPBE": 0.85, "range": "0.37 eV, 35% of their mean size (0.26 eV without RPBE)", "signs": "agree"}, "rates": {"about": "By transition-state theory, at kT/h over the highest in free energy of the top and the two sides, with no tunnelling, diffusion or count of equivalent paths. Where two fragments meet, a constant is per site, and is to be multiplied by both coverages. The adsorbate's atoms vibrate harmonically on a rigid slab, with imaginary modes and those under 50 cm⁻¹ raised to that, which understates the entropy of what is loosely bound. They leave out the layer's own vibrations and the entropy of its arrangements. The products apart have no energy here, so no rise to them is counted.", "°C": [200, 300, 400], "forward": {"rev-vdW-DF2_zero_point_change_to_the_top_eV": -0.18, "rev-vdW-DF2_prefactor_over_the_top_at_300_°C_per_s": "1.1e+14", "log10_rate_constant_per_s": {"rev-vdW-DF2": [6.0, 7.5, 8.5], "r²SCAN+rVV10": [4.4, 6.1, 7.4], "optB88-vdW": [6.7, 8.1, 9.0], "RPBE": [13.0, 13.1, 13.1], "range": [8.6, 7.0, 5.7], "range_without_RPBE": [2.3, 2.0, 1.6]}}, "from_the_gas": {"about": "Of an ideal gas that is trapped at every collision, and then either leaves or takes this step, on 15 sites a nm². It assumes a free way to where the path begins, which may be a ready hole in the layer, so the real chance may be orders of magnitude lower.", "collisions_per_site_and_s_at_10_Pa": [4400.0, 4000.0, 3700.0], "log10_chance_per_collision_if_the_way_in_is_free": {"rev-vdW-DF2": [-3.7, -4.1, -4.4], "r²SCAN+rVV10": [-0.3, -1.2, -1.8], "optB88-vdW": [-0.2, -0.8, -1.5], "RPBE": [-30.6, -26.5, -23.6], "range": [30.4, 25.7, 22.1], "range_without_RPBE": [3.5, 3.3, 2.9]}}}, "in_rev-vdW-DF2": {"apart": {"Ni(iPr-dad)2*": "C to 1 Si; N to 1 Si", "H*": "H to 1 Si"}, "along_the_path": {"before": {"eV_against_the_top_on_the_structures_mesh": -0.68, "parting_C44–H45_Å": 1.11, "bonded": "C to 1 Si"}, "top": {"eV_against_the_top_on_the_structures_mesh": 0.0, "parting_C44–H45_Å": 1.71, "bonded": "C to 1 Si; H to 1 Si"}, "after": {"eV_against_the_top_on_the_structures_mesh": -0.13, "parting_C44–H45_Å": 2.41, "bonded": "C to 1 Si; H to 1 Si"}}, "at_the_top": {"bonds_to_the_slab_Å": {"C41–Si(s)": [2.03], "H45–Si(s)": [1.58]}, "own_bonds_Å": {"C2–C6": 1.53, "C6–C8": 1.53, "Ni1–N12": 1.91, "C6–N12": 1.47, "N12–C13": 1.33, "C13–C15": 1.41, "Ni1–N17": 1.89, "C15–N17": 1.33, "N17–C18": 1.47, "C18–C20": 1.53, "C18–C24": 1.53, "C28–C32": 1.53, "C32–C34": 1.53, "Ni1–N38": 1.93, "C32–N38": 1.48, "N38–C39": 1.3, "C39–C41": 1.46, "Ni1–N43": 1.92, "C41–N43": 1.45, "N43–C44": 1.33, "C44–C46": 1.51, "C44–C50": 1.51}, "bader_charge_e": -0.65, "bader_charges_e": {"Ni1": 0.88, "C2": 0.02, "C6": 0.36, "C8": 0.03, "N12": -1.07, "C13": 0.48, "C15": 0.48, "N17": -1.07, "C18": 0.34, "C20": 0.01, "C24": 0.02, "C28": 0.02, "C32": 0.34, "C34": 0.01, "N38": -1.12, "C39": 0.59, "C41": -0.17, "N43": -1.09, "C44": 0.53, "C46": 0.03, "C50": 0.01}, "work_function_eV": {"the_layer_alone": 3.88, "with_it": 3.2}, "moment_of_the_cell_μB": 0.87, "wavenumbers_cm-1": "418i 35 46 47 49 53 64 70 70 75 85 90 106 111 134 147 160 164 175 183 197 207 212 224 235 240 243 245 248 259 266 270 283 305 309 317 364 386 395 399 407 423 449 473 478 503 522 552 572 597 608 618 681 687 740 754 818 822 837 849 851 862 895 900 902 905 915 922 924 930 941 958 963 1012 1013 1025 1047 1057 1087 1089 1101 1104 1108 1127 1134 1151 1153 1156 1219 1228 1263 1266 1283 1291 1302 1310 1319 1332 1337 1339 1342 1349 1350 1355 1363 1364 1366 1384 1403 1413 1420 1423 1426 1427 1430 1433 1434 1437 1442 1444 1446 1448 1453 1455 1459 1494 1563 1602 2837 2870 2899 2900 2913 2920 2928 2930 2938 2941 2946 2956 2978 2985 2988 2992 3001 3004 3005 3005 3006 3012 3014 3019 3022 3026 3027 3044 3048 3050 3074", "to_the_nearest_spectators_Å": ["H29–H(l) 2.14"], "structure_Å": "Ni1 0.00 0.00 4.17; C2 0.59 1.37 8.04; H3 1.24 2.13 8.50; H4 0.39 0.59 8.79; H5 -0.37 1.84 7.78; C6 1.27 0.79 6.79; H7 1.49 1.62 6.10; C8 2.59 0.10 7.13; H9 2.44 -0.73 7.84; H10 3.29 0.82 7.59; H11 3.06 -0.31 6.23; N12 0.40 -0.13 6.04; C13 -0.17 -1.16 6.64; H14 -0.06 -1.38 7.70; C15 -0.95 -1.98 5.78; H16 -1.43 -2.90 6.11; N17 -1.04 -1.53 4.53; C18 -1.82 -2.24 3.52; H19 -1.36 -1.98 2.55; C20 -1.80 -3.77 3.64; H21 -0.77 -4.14 3.79; H22 -2.18 -4.21 2.71; H23 -2.43 -4.13 4.47; C24 -3.25 -1.69 3.51; H25 -3.83 -2.15 2.68; H26 -3.76 -1.91 4.46; H27 -3.25 -0.60 3.35; C28 -1.99 2.30 5.12; H29 -2.67 1.89 4.37; H30 -1.70 1.48 5.79; H31 -2.53 3.06 5.71; C32 -0.77 2.92 4.45; H33 -0.06 3.22 5.24; C34 -1.14 4.15 3.63; H35 -0.26 4.70 3.25; H36 -1.76 3.89 2.76; H37 -1.70 4.86 4.26; N38 -0.06 1.86 3.68; C39 0.57 2.14 2.59; H40 0.56 3.13 2.12; C41 1.39 1.08 1.98; H42 2.43 1.47 1.90; N43 1.26 -0.15 2.73; C44 2.26 -1.03 2.80; H45 2.38 -1.71 1.23; C46 1.97 -2.36 3.44; H47 2.72 -3.11 3.12; H48 0.97 -2.72 3.15; H49 2.01 -2.28 4.54; C50 3.70 -0.59 2.84; H51 3.92 -0.24 3.87; H52 4.38 -1.43 2.61; H53 3.94 0.23 2.14; Si(s) 1.12 0.73 0.01; Si(s) 2.17 -1.52 -0.33; H(l) -4.73 1.84 3.82"}}, "notes": ["In RPBE the reactant lies above the free molecule at this structure, so barriers and rates from that state mean little there."], "doubts": ["The barrier to getting through the layer from the gas has no estimate here, and may be what limits this step."], "run_times": ["a search for a fragment's layers with the learned potential PET-MAD (276 atoms): 7,691 s on 16 vCPUs (AMD EPYC).", "anneals by molecular dynamics, and relaxations with a learned potential, and not DFT (146 atoms): 81 s on one shared H100.", "relaxations with a learned potential, and not DFT (146 atoms): 2 s on one shared H100.", "rev-vdW-DF2 relaxation of a slab in our DFT code, 4 runs (146 atoms): 213 to 655 s each on 16 vCPUs (AMD EPYC).", "rev-vdW-DF2 single point on a slab in our DFT code, with a search for lower electronic states, 3 runs (146 atoms): 63 to 1,226 s each on 16 vCPUs (AMD EPYC).", "a search for a fragment's poses with the learned potential PET-MAD (173 atoms): 2,710 s on 16 vCPUs (Intel Xeon).", "a search for a step's saddles with the learned potential PET-MAD, 2 runs (173 to 199 atoms): 2,433 to 2,658 s each on 16 vCPUs (AMD EPYC, Intel Xeon).", "a search for a fragment's poses among spectators with the learned potential PET-MAD (199 atoms): 1,511 s on 16 vCPUs (Intel Xeon).", "rev-vdW-DF2 search for a saddle and its ends in our DFT code, with the learned potential PET-MAD choosing the steps (199 atoms): 5,632 s on 16 vCPUs (AMD EPYC).", "r²SCAN+rVV10 single point on a slab in our DFT code, with a search for lower electronic states (146 atoms): 459 s on 16 vCPUs (AMD EPYC).", "optB88-vdW single point on a slab in our DFT code, with a search for lower electronic states (146 atoms): 381 s on 16 vCPUs (Intel Xeon).", "RPBE single point on a slab in our DFT code, with a search for lower electronic states (146 atoms): 277 s on 16 vCPUs (Intel Xeon).", "rev-vdW-DF2 single point on a slab in our DFT code, with a search for lower electronic states (199 atoms): 374 s on 32 vCPUs (AMD EPYC).", "r²SCAN+rVV10 single point on a slab in our DFT code, with a search for lower electronic states (199 atoms): 2,076 s on 32 vCPUs (Intel Xeon).", "optB88-vdW single point on a slab in our DFT code, with a search for lower electronic states (199 atoms): 1,062 s on 32 vCPUs (Intel Xeon).", "RPBE single point on a slab in our DFT code, with a search for lower electronic states (199 atoms): 339 s on 32 vCPUs (AMD EPYC).", "rev-vdW-DF2 force constants of an adsorbate by finite differences in our DFT code, 9 runs (199 atoms): 2,163 to 3,988 s each on 16 vCPUs (AMD EPYC, Intel Xeon)."]}